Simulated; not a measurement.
{"formula": "BaSrRh2Si2", "space_group": "P4mm", "property": "Bader charges", "method": {"name": "r²SCAN+rVV10, with Bader's analysis of the density", "program": "our DFT code", "known_error": "In our tests on over 100 crystals, our DFT code's and VASP's mean charges of an element differed by 0.01 e in the median, and by about 0.3 e at most, in perchlorates, where our DFT code's match a calculation with all the electrons."}, "notes": ["A Bader charge is not an oxidation state: in a salt it's usually smaller, and in an alloy it also counts how the atoms share the space.", "Our own script averages the atoms' charges, and gives any maximum of the density on a bond between two like atoms of a non-metal or metalloid to those atoms.", "Electrons between the atoms, as in an electride, count as an atom's unless the density has a maximum there."], "values": {"mean_charges_e": {"Ba": 1.04, "Sr": 1.11, "Rh": -1.05, "Si": -0.02}, "mean_basin_volumes_Å3": {"Ba": 35.4, "Sr": 29.9, "Rh": 20.1, "Si": 25.3}}, "structure": {"cell": {"a": 4.079, "c": 9.373}, "sites": [["Ba", "1a", 0, 0, 0], ["Sr", "1b", 0.5, 0.5, 0.3985], ["Rh", "2c", 0.5, 0, 0.6853], ["Si", "1a", 0, 0, 0.557], ["Si", "1b", 0.5, 0.5, 0.8141]], "relaxed_in": "r²SCAN+rVV10", "starting_structure": "a calculated one from the Open Quantum Materials Database"}, "ground_state": {"method": "r²SCAN+rVV10", "program": "our DFT code", "energy_above_hull_meV_per_atom": 2, "magnetic_order": "none"}, "run_times": {"this_property": ["Our DFT code, r²SCAN+rVV10 single point with Bader charges (6 atoms, 576 k-points): 34 s on 4 vCPUs (AMD EPYC)."]}}